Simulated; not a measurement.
{"series": "Core levels after adsorption of chlorinating gases on hydroxylated monoclinic HfO₂(001), with 7.6 bridging OH per nm²", "what_changes": "the gas", "about": "These values are gathered from the members' own records, and the series may have further members that aren't given here. A pair of members is compared in the methods that have both. The methods disagree on it if two put it in opposite orders, each by more than any stated margin, and it's otherwise too close to tell if one is within that margin. Signs are counted likewise. A percentage is null where the mean size is within the margin. Agreement between methods doesn't show that they're right.", "quantities": [{"quantity": "Cl 2p3/2 binding energy from the clean face's vacuum level, in eV", "methods_and_checks": ["Plane-wave PAW DFT in VASP 6.6.1, as the difference of total energies with and without a core hole, corrected on a surface for the hole's periodic images. Each functional takes the same structure, which r²SCAN+rVV10 in our DFT code relaxed, mostly from a learned potential's proposal. Each element's binding energies are tied to one measured line, so the functionals' agreement on their size shows little, and it's their changes between members that test them. The runs have a frozen core, and on our test molecules r²SCAN's 2p shifts of Al, Si, P and S were on average 6 to 7% larger than all-electron PySCF's, by up to 0.6 eV, and some metals' were off by as large a share or more. A small shift whose initial- and final-state parts nearly cancel can be off by a larger one. A member with unlike atoms of an element gives the sort that its note names. Unless the quantity names an element, that atom can be of another element from one member to the next, as the one that binds comes first. Outside metals each face has its own zero, its vacuum level, so a change of binding energy between faces includes that of their potentials, and spectra wouldn't show it as it stands. Members can differ in their site and coverage, and their own records have the known errors."], "members": [{"member": "Cl2", "note": "2p3/2 of Cl in Cl2, bonded to Cl, and to Hf of the surface; its own record has a doubt; its sort is unchecked against measurements. Its energy was slow to settle, probably as electrons drifted into a level that the hole pulls down, so every functional's value may include some or all of that transfer. Its values, but for PBEsol's, are from a second start, which stops sooner, with less transfer of electrons, and where a transfer is real the first may be the better.", "HSE06": 206.15, "PBEsol": 205.77}, {"member": "BCl3", "note": "2p3/2 of Cl in BCl3, bonded to B, and to Hf of the surface; its sort is unchecked against measurements", "r²SCAN": 204.38, "HSE06": 204.4, "PBEsol": 204.38}]}, {"quantity": "shift of the named atom's line from the free molecule's, in eV", "methods_and_checks": ["Plane-wave PAW DFT in VASP 6.6.1, as the difference of total energies with and without a core hole, corrected on a surface for the hole's periodic images. Each functional takes the same structure, which r²SCAN+rVV10 in our DFT code relaxed, mostly from a learned potential's proposal. Each element's binding energies are tied to one measured line, so the functionals' agreement on their size shows little, and it's their changes between members that test them. The runs have a frozen core, and on our test molecules r²SCAN's 2p shifts of Al, Si, P and S were on average 6 to 7% larger than all-electron PySCF's, by up to 0.6 eV, and some metals' were off by as large a share or more. A small shift whose initial- and final-state parts nearly cancel can be off by a larger one. A member with unlike atoms of an element gives the sort that its note names. Unless the quantity names an element, that atom can be of another element from one member to the next, as the one that binds comes first. Outside metals each face has its own zero, its vacuum level, so a change of binding energy between faces includes that of their potentials, and spectra wouldn't show it as it stands. Members can differ in their site and coverage, and their own records have the known errors."], "members": [{"member": "Cl2", "note": "2p3/2 of Cl in Cl2, bonded to Cl, and to Hf of the surface; counted from free Cl2's Cl bonded to Cl; its own record has a doubt; its sort is unchecked against measurements. Its energy was slow to settle, probably as electrons drifted into a level that the hole pulls down, so every functional's value may include some or all of that transfer. Its values, but for PBEsol's, are from a second start, which stops sooner, with less transfer of electrons, and where a transfer is real the first may be the better.", "HSE06": -1.75, "PBEsol": -2.14}, {"member": "BCl3", "note": "1s of B in BCl3, bonded to 3 Cl, and to O of the surface; counted from free BCl3's B bonded to 3 Cl; its sort is unchecked against measurements", "r²SCAN": -2.0, "PBEsol": -2.0}]}, {"quantity": "shift from the substrate's own line, of a surface atom that the species has changed, in eV", "methods_and_checks": ["Plane-wave PAW DFT in VASP 6.6.1, as the difference of total energies with and without a core hole, corrected on a surface for the hole's periodic images. Each functional takes the same structure, which r²SCAN+rVV10 in our DFT code relaxed, mostly from a learned potential's proposal. Each element's binding energies are tied to one measured line, so the functionals' agreement on their size shows little, and it's their changes between members that test them. The runs have a frozen core, and on our test molecules r²SCAN's 2p shifts of Al, Si, P and S were on average 6 to 7% larger than all-electron PySCF's, by up to 0.6 eV, and some metals' were off by as large a share or more. A small shift whose initial- and final-state parts nearly cancel can be off by a larger one. A member with unlike atoms of an element gives the sort that its note names. Unless the quantity names an element, that atom can be of another element from one member to the next, as the one that binds comes first. Outside metals each face has its own zero, its vacuum level, so a change of binding energy between faces includes that of their potentials, and spectra wouldn't show it as it stands. Members can differ in their site and coverage, and their own records have the known errors."], "members": [{"member": "Cl2", "note": "4f7/2 of surface Hf bonded to 6 O, and to Cl of the species; its sort is unchecked against measurements", "r²SCAN": 0.06, "HSE06": 0.07, "PBEsol": 0.06}, {"member": "BCl3", "note": "4f7/2 of surface Hf bonded to 6 O, and to Cl of the species; its sort is unchecked against measurements", "r²SCAN": 0.44, "HSE06": 0.47, "PBEsol": 0.4}], "agreement": {"margin": 0.1, "all methods": {"on_each_member's_sign": {"agree": 1, "disagree": 0, "too_close_to_tell": 1}, "on_each_pair's_order": {"agree": 1, "disagree": 0}}, "HSE06 against r²SCAN": {"on_each_member's_sign": {"agree": 1, "disagree": 0, "too_close_to_tell": 1}, "on_each_pair's_order": {"agree": 1, "disagree": 0}, "mean_difference": 0.02, "mean_absolute_difference_as_percent_of_the_mean_size": 8.0, "mean_absolute_difference_in_changes_between_members_as_percent_of_their_mean_size": 5.3}, "PBEsol against r²SCAN": {"on_each_member's_sign": {"agree": 1, "disagree": 0, "too_close_to_tell": 1}, "on_each_pair's_order": {"agree": 1, "disagree": 0}, "mean_difference": -0.02, "mean_absolute_difference_as_percent_of_the_mean_size": 8.0, "mean_absolute_difference_in_changes_between_members_as_percent_of_their_mean_size": 10.5}}}]}